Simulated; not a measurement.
{"formula": "LaBi2O4I", "space_group": "P4/mmm", "property": "infrared spectrum", "method": {"name": "r²SCAN, from the harmonic vibrations at Γ and the Born charges", "program": "dft", "known_error": "In our tests of r²SCAN on 200 measured infrared and Raman lines of 41 crystals, half of the frequencies were within 1.6% and nine in ten within 7%, soft ones worst, but no intensity was compared with a measurement."}, "notes": ["By symmetry, the optical modes are 2A1g + B1g + 3Eg, seen in Raman spectra alone; 3A2u + 4Eu, seen in infrared spectra alone; and B2u, seen in neither.", "Only a few kinds of bond are examined in naming a mode's motion, so it may also stretch others.", "The lines are at their harmonic, transverse frequencies. Stability away from Γ wasn't calculated. Intensities are areas, averaged over directions and for a mole of the formula as it's written. A relative one has the largest as 100, and is null where symmetry forbids the line. Brackets give the direction of the field that is absorbed. Only the main shares of the kinetic energy are given.", "The values leave out spin–orbit coupling.", "The remaining notes are on the crystal's structure and ground state.", "The gap in r²SCAN is typically 20 to 30% too narrow, by our tests.", "With spin–orbit coupling a gap in r²SCAN is usually too narrow, so it needn't be nearer the real one than the gap without."], "structure": {"cell": {"a": 4.008, "c": 9.791}, "sites": [["La", "1a", 0, 0, 0], ["Bi", "2h", 0.5, 0.5, 0.2607], ["O", "4i", 0, 0.5, 0.1539], ["I", "1b", 0, 0, 0.5]], "relaxed_in": "r²SCAN", "starting_structure": "a measured one from the Crystallography Open Database"}, "values": {"infrared_active_lines": 7, "strongest_line_cm-1": 245, "its_intensity_km_per_mol": 5459, "total_intensity_km_per_mol": 8083, "highest_polar_longitudinal_frequency_cm-1": 507, "lines": [{"frequency_cm-1": 48, "symmetry": "Eu (⊥ c)", "relative_intensity": 5, "raman_active": false, "kinetic_energy": "I 81%, Bi 18%"}, {"frequency_cm-1": 53, "symmetry": "Eg", "relative_intensity": null, "raman_active": true, "kinetic_energy": "Bi 97%"}, {"frequency_cm-1": 67, "symmetry": "A2u (∥ c)", "relative_intensity": 2, "raman_active": false, "kinetic_energy": "I 82%"}, {"frequency_cm-1": 103, "symmetry": "Eu (⊥ c)", "relative_intensity": 4, "raman_active": false, "kinetic_energy": "La 68%, Bi 25%"}, {"frequency_cm-1": 112, "symmetry": "A1g", "relative_intensity": null, "raman_active": true, "kinetic_energy": "Bi 96%"}, {"frequency_cm-1": 196, "symmetry": "A2u (∥ c)", "relative_intensity": 0, "raman_active": false, "kinetic_energy": "La 68%, Bi 31%"}, {"frequency_cm-1": 239, "symmetry": "Eg", "relative_intensity": null, "raman_active": true, "kinetic_energy": "O 97%", "motion": "stretches Bi–O"}, {"frequency_cm-1": 245, "symmetry": "Eu (⊥ c)", "relative_intensity": 100, "raman_active": false, "kinetic_energy": "O 86%", "motion": "stretches Bi–O"}, {"frequency_cm-1": 296, "symmetry": "B2u", "relative_intensity": null, "raman_active": false, "kinetic_energy": "O 100%"}, {"frequency_cm-1": 371, "symmetry": "B1g", "relative_intensity": null, "raman_active": true, "kinetic_energy": "O 100%"}, {"frequency_cm-1": 388, "symmetry": "A2u (∥ c)", "relative_intensity": 31, "raman_active": false, "kinetic_energy": "O 90%"}, {"frequency_cm-1": 404, "symmetry": "Eu (⊥ c)", "relative_intensity": 6, "raman_active": false, "kinetic_energy": "O 100%", "motion": "stretches Bi–O"}, {"frequency_cm-1": 414, "symmetry": "Eg", "relative_intensity": null, "raman_active": true, "kinetic_energy": "O 100%", "motion": "stretches Bi–O"}, {"frequency_cm-1": 502, "symmetry": "A1g", "relative_intensity": null, "raman_active": true, "kinetic_energy": "O 96%"}]}, "ground_state": {"method": "r²SCAN", "program": "dft", "energy_above_hull_meV_per_atom": 0, "magnetic_order": "none"}, "notes_on_the_results": {"notes": ["The Born charges, as means over directions and each element's atoms, are 4.47 for La, 4.63 for Bi, −2.96 for O and −1.89 for I. A line's dipole needn't follow from the mean Born charges, since their principal values run from 3.79 to 5.82 for La, from 2.90 to 5.50 for Bi and from −4.13 to −2.31 for O."]}, "run_times": {"this_property": ["r²SCAN DFPT Γ-point phonons, permittivity and Born charges with their ground state (8 atoms, 100 k-points, further k-points of its own for the field's response): 26 s on 16 vCPUs (AMD EPYC)."]}}